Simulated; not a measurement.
{"film": "amorphous In–Zn oxide (In:Zn = 1:3)", "defect": "an oxygen vacancy", "method": "Plane-wave PAW DFT in VASP 6.6.1, with the potentials In_d, Ga_d_GW, Zn, O and H, at 450 eV, in a periodic amorphous cell of about 72 metal atoms, made self-consistent at the one k-point (¼, ¼, ¼). Each run begins with a rough one in PBEsol, which in a charged cell gives a BRMIX warning, as it starts from neutral atoms. Every run is a single point at a structure that r²SCAN relaxed in our DFT code, in a cell that a learned potential had quenched. A defect's structure is a minimum from a search about one site. It needn't be the lowest there, nor its charge the stable one. The cell has one defect for about 100 O, and a uniform background cancels any charge. Its O are matched to the perfect film's by the least movement, which also names any vacant site, and a distance from the defect is from the nearest of that site and its H. r²SCAN and LAK are meta-GGAs, and HSE06 is a screened hybrid. A shift is a core electron's binding energy, as XPS sees it, less its element's mean in the perfect cell. An initial-state shift has no hole, and is that of the depth of r²SCAN's 1s level, for the metals too. A shift with the hole comes from the cost in total energy of taking an electron from one atom's O 1s, In 3d, Ga 2p or Zn 2p shell and out of the cell, while the valence electrons relax, without spin, and the atoms and the other core electrons are held. That cost less the 1s level's depth is set against its mean over eight O, or two atoms of that metal, drawn at random from the perfect cell, and the difference is added to the initial-state shift. A defect's cell is aligned with the perfect one on the levels of the half of the atoms that lie furthest from the defect. The atoms described are any hydroxyl's O, the nearest metal to any H on metal and, where electrons are trapped, the nearby metal or pair of metals whose spheres gain most s electrons in r²SCAN. Beside an H, those must also match the metals that hold the electrons in our DFT code. If that leaves no O or no metal, the most changed one is added, which is that within 4 Å whose 1s level the defect moves most, up or down. In, Ga and Zn count as bonded to O within 2.65, 2.35 and 2.5 Å, and to H within 2.45, 2.2 and 2.25, and H to O within 1.3.", "film's_making": "The film is modelled by 7 cubic, periodic and stoichiometric cells of 153 atoms, with no surface and no hydrogen of their own. A learned potential cooled each from a melt, at 30 K/ps from 1,900 to 700 K, at no pressure. Most compositions were cooled more slowly, but those like this one then tend to crystallise. 3 more of this film's cells were dropped for beginning to crystallise. r²SCAN relaxed the cells to zero pressure, though a cube keeps a shear stress of about 1 GPa, and aged them: it put a vacancy (neutral, and +2) or a proton at each O, or a hydride beside each metal atom, relaxed, undid that and relaxed again, and kept any form that was over 0.04 eV lower with no O–O or metal–metal bond. A wider search can still find lower ones. A sputtered or ALD film isn't made so, and its structure may differ.", "known_errors": "An initial-state shift can have the wrong sign beside a defect: in our first 450 or so defects, r²SCAN's hole added 0.4 to 1.0 eV at a hydroxyl, and took 0.3 to 1.0 eV from a metal with trapped electrons, 0.2 ± 0.1 from a hydride's metal and 0.1 ± 0.2 from an O beside a vacancy. Beside a charged defect that was alone, with no free carriers, the shifts would be roughly 0.2 eV higher for each positive charge and lower for each negative one, which can be 100% of them, and that isn't added. The few drawn atoms leave the zero of the shifts with a hole unsure by about 0.04 eV, or 8% of a shift of 0.5 eV. In five defects' cells, a cutoff of 600 eV or four k-points moved r²SCAN's shifts by at most 0.01 eV, or 2% of their mean size. Between gases, such shifts were within about 5% of those of PySCF with all electrons, though each metal had only two or three gases. No larger cell was tried, and no second code has repeated a film.", "lab_check": "Against hydroxyls' measured O 1s shifts in eight crystalline hydroxides and oxyhydroxides, r²SCAN's were 14% (0.16 eV) off on average, mostly too small, which passes our bar of 25%. LAK's and HSE06's were 12% off. In amorphous InGaZnO₄, ZnGa₂O₄ and ZnAl₂O₄, seven separations of O 1s from a metal's line, less the same in that metal's own oxide, were 92% (0.23 eV) off in r²SCAN, which misses that bar, though the sources themselves scatter by 0.1 to 0.3 eV. The shifts of metal–metal bonds in GaSe and InSe had the right sign and were 33% too small, but are too few for a test. No shift at a vacancy or a hydride was checked.", "series": "XPS shifts: oxygen vacancies in amorphous In–Zn oxide (In:Zn = 1:3)", "cell": {"name": "cell 2, site 130", "atoms_with_no_defect": "In18 Zn54 O81", "side_Å": 12.27, "film's_density_g/cm³": 6.03}, "charge": "+2", "metals_about_the_vacant_site_in_the_perfect_film": "In2Zn2", "atoms_within_4_Å_of_the_defect_or_described_below,_by_their_numbers_in_this_cell,_xyz_in_Å": "the vacant site: 0.00 0.00 0.00; In 14: -0.92 0.26 1.98; Zn 38: 0.21 2.33 -0.77; Zn 33: 2.31 0.58 0.72; O 145: 0.97 1.10 2.06; O 127: -0.60 -1.89 1.72; O 84: 0.90 -0.05 -2.47; In 3: -0.27 -1.75 -1.98; O 107: -1.00 2.40 0.70; O 101: 1.49 -2.42 -0.75; O 150: 2.07 2.26 -0.33; In 13: 1.33 -2.61 1.36; O 112: -1.80 -2.61 -0.89; O 130: -2.91 0.70 1.62; O 118: 2.72 -1.05 1.78; Zn 44: -2.83 2.08 0.11; O 139: -3.19 0.80 -1.35; O 81: -0.42 2.63 -2.48; O 121: 3.62 0.13 -0.76; Zn 40: -2.21 -2.79 1.06; O 104: -1.66 -0.83 -3.41; In 7: -0.53 0.96 -3.74; In 16: 0.67 3.15 2.24; Zn 37: 3.41 -1.86 -0.72", "atoms": [{"line": "O 1s of atom 150", "is": "the most changed O within 4 Å", "neighbours_(and_how_many_O_each_metal_has)": "Zn at 1.91 Å (3 O), Zn at 2.00 Å (4 O), Zn at 2.01 Å (4 O), In at 2.14 Å (5 O)", "from_the_defect_Å": 3.08, "in_the_perfect_film": "Zn at 1.96 Å (4 O), Zn at 1.99 Å (4 O), Zn at 2.06 Å (5 O), In at 2.12 Å (5 O)", "moved_from_there_Å": 0.05, "initial-state_shift_in_r²SCAN_eV": 0.49, "of_which_the_change_from_the_perfect_film_eV": 0.47, "shift_with_the_hole_eV": {"r²SCAN": 0.5, "LAK": 0.5, "HSE06": 0.53}}, {"line": "Zn 2p of atom 38", "is": "the most changed metal within 4 Å", "neighbours": "O at 1.85, 1.90 and 1.91 Å; nearest metal Zn at 3.04 Å", "from_the_defect_Å": 2.46, "in_the_perfect_film": "O at 1.89, 1.99, 2.01 and 2.07 Å; nearest metal Zn at 2.77 Å", "moved_from_there_Å": 0.41, "initial-state_shift_in_r²SCAN_eV": 0.66, "of_which_the_change_from_the_perfect_film_eV": 0.78, "shift_with_the_hole_eV": {"r²SCAN": 0.59, "LAK": 0.6, "HSE06": 0.63}}], "other_atoms_within_4_Å": {"columns": "the atom (and its neighbours), its distance from the defect in Å, its initial-state shift in r²SCAN, and the change in that from the perfect film, in eV", "rows": ["In 14 (5 O) 2.20 0.30 0.17", "Zn 33 (4 O, was 5 O) 2.49 0.46 0.59", "O 145 (In2Zn, was In2Zn2) 2.53 -0.02 0.32", "O 127 (In2Zn2, was InZn3) 2.62 0.34 -0.05", "O 84 (In2Zn) 2.63 0.06 0.24", "In 3 (5 O, was 6 O) 2.66 0.26 0.09", "O 107 (In2Zn3) 2.70 0.40 0.15", "O 101 (In2Zn2) 2.94 0.14 0.08", "In 13 (5 O) 3.23 0.08 0.11", "O 112 (InZn3) 3.29 -0.10 -0.05", "O 130 (InZn3) 3.40 0.01 0.07", "O 118 (InZn3) 3.42 0.02 0.22", "Zn 44 (4 O) 3.51 0.02 -0.06", "O 139 (Zn4) 3.55 -0.09 -0.02", "O 81 (InZn2) 3.64 0.00 0.14", "O 121 (InZn3, was InZn4) 3.70 0.01 0.15", "Zn 40 (4 O, was 5 O) 3.72 -0.17 -0.17", "O 104 (In2Zn2) 3.88 0.30 -0.04", "In 7 (5 O) 3.90 -0.03 0.11", "In 16 (5 O) 3.93 0.02 -0.17", "Zn 37 (4 O) 3.95 0.08 0.11"]}, "initial-state_shifts_in_r²SCAN_of_the_cell's_80_O": {"mean_change_from_the_perfect_film_of_the_13_within_4_Å_eV": 0.13, "greatest_eV": {"here": 0.59, "at_the_same_sites_in_the_perfect_film": 0.61}, "number_over_+0.8_eV": {"here": 0, "at_the_same_sites_in_the_perfect_film": 0}}, "rough_addition_to_the_shifts_beside_the_defect_if_it_were_alone,_with_no_background_or_free_carriers,_as_a_point_charge_in_the_film's_calculated_static_permittivity_eV": 0.41, "mean_seconds_for_one_hole_on_16_vCPUs,_with_the_last_two_starting_from_r²SCAN's_orbitals": {"the start in PBEsol": 142, "r²SCAN": 248, "LAK": 434, "HSE06": 1563}, "run_times": ["r²SCAN ground state, with core levels and field gradients, in VASP, 2 runs (152 to 153 atoms): 330 to 553 s each on 16 vCPUs (AMD EPYC, Intel Xeon).", "single points with a core hole in r²SCAN, then LAK, then HSE06, in VASP, 2 runs (152 atoms): 2,161 to 2,617 s each on 16 vCPUs (AMD EPYC).", "LAK ground state, with core levels and field gradients, in VASP (152 atoms): 420 s on 16 vCPUs (Intel Xeon).", "HSE06 ground state, with core levels and field gradients, in VASP (152 atoms): 1,681 s on 16 vCPUs (Intel Xeon)."]}